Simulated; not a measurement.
{"formula": "Sc5Hf2Zr4", "space_group": "C2/m", "property": "optical response and colour of a metal", "method": {"name": "r²SCAN", "program": "dft", "known_error": "In our tests on 21 metals, its reflectance near 633 nm missed the measured one by 4 percentage points in the median, but by 19 to 28 in copper, TiN and AuAl₂, and in an earlier test by 38 in VN."}, "notes": ["The spectrum is that of independent particles, without local fields or spin–orbit coupling. The free electrons' damping isn't calculated, but taken as 0.1 eV. The transitions between bands are smeared by 0.1 eV, and their lifetimes, which would smooth peaks and dips, are left out.", "A reflectance is a flat surface's at normal incidence, and the colour is that of its mirror reflection in daylight. They and ε are means over polarisations. The film is free-standing and has that mean ε, and the sunlight is AM1.5G. The sphere is far smaller than the wavelength, and a value for a range is a mean over photon energy.", "The lowest plasmon is taken as the first energy at which ε₁ rises through zero with an ε₂ under 2, or under 5 if that zero is sharp. The strongest peak of energy loss can lie far higher."], "structure": {"cell": {"a": 15.349, "b": 3.192, "c": 12.564, "beta": 123.16}, "sites": [["Sc", "2a", 0, 0, 0], ["Sc", "4i", 0.0482, 0, 0.6369], ["Sc", "4i", 0.0899, 0, 0.2775], ["Hf", "4i", 0.2795, 0, 0.8131], ["Zr", "4i", 0.3215, 0, 0.4535], ["Zr", "4i", 0.3558, 0, 0.0977]], "relaxed_in": "r²SCAN", "starting_structure": "a calculated one from the Alexandria database"}, "values": {"unscreened_plasma_energy_of_free_electrons_eV": 2.83, "least_unscreened_plasma_energy_over_polarisations_eV": 2.35, "polarisation_of_plasmon_and_onset": "in the direction in which the crystal conducts best", "lowest_plasmon_eV": 6.95, "interband_onset_eV": null, "reflectance_percent": {"450 nm": 54, "550 nm": 54, "633 nm": 53, "650 nm": 52}, "permittivity_at_633_nm": {"ε1": 2.4, "ε2": 21}, "interband_ε2": {"0.5 eV": 58, "0.75 eV": 38, "1 eV": 33, "1.25 eV": 27, "1.5 eV": 22, "2 eV": 21, "3 eV": 14, "5 eV": 6.6}, "colour_CIELAB": {"L*": 78, "a*": 0, "b*": 0, "C*": 1}, "sunlight_absorbed_by_an_opaque_piece_percent": 43, "daylight_through_a_10_nm_film_percent": 22, "width_of_hyperbolic_range_eV": 0.0, "absorption_of_a_small_sphere_in_water_um2_per_um3": {"400 to 700 nm": 15, "700 to 1350 nm": 5.7}, "mean_interband_ε2_from_800_to_2500_nm": 33}, "ground_state": {"method": "r²SCAN", "program": "dft", "energy_above_hull_meV_per_atom": 76, "magnetic_order": "none"}, "notes_on_the_results": {"notes": ["The free electrons' plasma energy is 2.83 eV (3.5 along b, 2.4 at 6° from a and 2.4 nearly perpendicular to the ab plane). The plasmon is given for light polarised in the direction in which the crystal conducts best. That polarisation's ε₁ first rises through zero at 1.12 eV, but with an ε₂ of 19 that is too damped to count as a plasmon. The lowest zero that is sharp, or has little loss, is the plasmon at 6.95 eV.", "For light polarised in the direction in which the crystal conducts best, the ε₂ of the transitions between bands is already over 1 at 0.3 eV, the lowest energy that is looked at, so no onset is given. A clear window, in which it stays under 1 just above the plasmon, is looked for only where the plasmon lies under 5 eV.", "At 633 nm, depending on the polarisation, the reflectance runs from 50 to 55%, a contrast of 4 points by the unrounded values.", "The absorption of a small sphere of it in water has no strong, clear peak between 0.5 and 5 eV, but rises to 80 μm² per μm³ by 5 eV. The sphere's plasmon needs ε₁ near −3.5 and a small ε₂.", "From 6.95 eV to 8 eV, the highest that is looked at, ε₁ is negative for one polarisation and positive for another, and that is the widest of several such stretches. But to count as hyperbolic it has to be larger in size than ε₂ in both, and no such range is 0.05 eV wide. Within that stretch it comes nearest at 7.20 eV, where ε is −0.69 + 2.3i nearly perpendicular to the ab plane and 0.70 + 2.4i along b."]}, "run_times": {"this_property": ["r²SCAN single point with independent-particle optics (11 atoms, 300 k-points, 208 bands, k·p interpolation between the k-points): 84 s on 16 vCPUs (AMD EPYC)."]}}